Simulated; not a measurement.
{"material": "amorphous Al₀.₅La₀.₅O₀.₉₁N₀.₃₉ on GaN", "family": "amorphous insulators on GaN and silicon carbide", "design": {"channel": "GaN", "host": "Al", "guest": "La", "share": 0.5, "nitrogen": 0.3}, "what": "one periodic stack of amorphous Al₀.₅La₀.₅O₀.₉₁N₀.₃₉ and GaN(0001), with two interfaces", "formula": "Al25Ga120La25H18N142O51", "method": "Quenched from the melt with the learned potential PET-MAD, and partly relaxed in r²SCAN with the channel's inner planes held. The barriers use this stack's line-up, HSE06 edges for the channel, and dielectric-dependent PBE0 edges for the vibrating glass. The channel is two mirrored halves, whose backs are capped with hydrogen and face each other across a gap.", "check_against_measurements": {"summary": "Barriers for holes were compared with 18 photoemission values from three groups, mostly of simple oxides on GaN. A change of insulator within one group's values was 0.63 eV off, against 1.03 eV for predicting no change, but among the metal oxides alone it was hardly better than predicting no change. Barriers for electrons failed the same check (1.6 eV off, no better than no change), and oxynitrides, the interface's own dipole and the other properties are unchecked.", "properties": {"barrier for holes": {"bar": "missed, with an error in a change of 0.63 eV, where 0.5 was allowed and predicting no change gives 1.03", "least_change_taken_as_resolved": "0.65 eV"}}, "failed": {"barrier for electrons": "an error in a change of 1.63 eV, against a bar of 0.50 and 1.60 for predicting no change"}}, "known_limit": "Against 12 measured cases on GaN and SiC, ten of this method's conduction edges were within about 0.8 eV, as often high as low. MgO's was about 3 eV too low, and that of an oxide of Al and Ti 1.5 eV too high. So a change in the barrier for electrons between insulators was no better than predicting none.", "caveats": ["By our own rule, a cell is partly crystallised if its cations' strongest Bragg peak is over half a perfect crystal's. Glassy ones have 0.15 to 0.4 of it, and some lie between.", "The hybrid's gaps of these glasses can miss those of real films by about 2 eV either way. Silica's is 9.9 eV against a measured 8.9 (Afanas'ev and Stesmans, 2000), and MgO's barriers on GaN are 2.3 eV for holes and 0.1 for electrons, against a measured 1.2 and 2.8 (Supardan and colleagues, 2019)."], "against_photoemission": "This very pair wasn't compared. In the check's Al₂O₃ on GaN, the insulator's conduction edge over the channel's valence edge is 0.13 eV above the median of 3 series of measurements (whose values span 0.8 eV), and the barrier for holes is within 0.1 eV of the median of 2 series of measurements (whose values span 0.8 eV). In the check's Al₀.₆₄Ti₀.₃₆O₁.₆₈ on GaN, the insulator's conduction edge over the channel's valence edge is 1.55 eV above one group's measured value, and the barrier for holes is 0.66 eV above one group's measured value. In the check's La₂O₃ on GaN, the barrier for holes is 0.97 eV below one group's measured value. Nitrogen moves the valence edge, and this design may miss by another amount.", "quench_ps": 13.8, "partly_crystallised": false, "strongest_bragg_peak_of_the_cations": 0.238, "barriers_ev": {"electrons": 1.788, "holes": -0.712}, "r2scan_gap_at_one_k_point_ev": 0.747, "largest_force_left_ev_angstrom": 0.558, "structure_from_learned_potential": {"lattice_angstrom": [[9.567, 5.524, 0.0], [-9.567, 5.524, 0.0], [0.0, 0.0, 48.735]], "sites_fractional": [["Ga", 0.0069, 0.506, 0.5687], ["Ga", 0.1735, 0.8408, 0.5788], ["Ga", 0.0091, 0.0075, 0.5786], ["Ga", 0.173, 0.3345, 0.5756], ["Ga", 0.3458, 0.6769, 0.579], ["Ga", 0.3451, 0.1726, 0.5737], ["Ga", 0.507, 0.5023, 0.5685], ["Ga", 0.679, 0.8437, 0.5727], ["Ga", 0.5098, 0.0089, 0.5787], ["Ga", 0.6796, 0.3358, 0.5756], ["Ga", 0.8319, 0.6662, 0.5734], ["Ga", 0.8371, 0.1652, 0.5763], ["N", 0.1767, 0.6744, 0.5648], ["N", 0.3379, 0.0008, 0.5632], ["N", 0.1733, 0.1697, 0.5622], ["N", 0.3393, 0.507, 0.5642], ["N", 0.5065, 0.8387, 0.5634], ["N", 0.5147, 0.3399, 0.5612], ["N", 0.6694, 0.6709, 0.5602], ["N", 0.8487, 0.0083, 0.5612], ["N", 0.6733, 0.1681, 0.5622], ["N", 0.8413, 0.5055, 0.5609], ["N", 0.0039, 0.8359, 0.5653], ["N", 0.0065, 0.338, 0.5632], ["Ga", 0.1702, 0.6703, 0.5223], ["Ga", 0.3345, 0.9996, 0.5229], ["Ga", 0.1664, 0.1658, 0.5224], ["Ga", 0.3324, 0.5013, 0.5221], ["Ga", 0.5007, 0.8348, 0.523], ["Ga", 0.5016, 0.3324, 0.5211], ["Ga", 0.6679, 0.6686, 0.5204], ["Ga", 0.8365, 0.0019, 0.5219], ["Ga", 0.6668, 0.1656, 0.5226], ["Ga", 0.8323, 0.4998, 0.5209], ["Ga", 0.0017, 0.8354, 0.5233], ["Ga", 0.9997, 0.3314, 0.5219], ["N", 0.0, 0.5, 0.5093], ["N", 0.1667, 0.8333, 0.5093], ["N", 0.0, 0.0, 0.5093], ["N", 0.1667, 0.3333, 0.5093], ["N", 0.3333, 0.6667, 0.5093], ["N", 0.3333, 0.1667, 0.5093], ["N", 0.5, 0.5, 0.5093], ["N", 0.6667, 0.8333, 0.5093], ["N", 0.5, 0.0, 0.5093], ["N", 0.6667, 0.3333, 0.5093], ["N", 0.8333, 0.6667, 0.5093], ["N", 0.8333, 0.1667, 0.5093], ["Ga", 0.0, 0.5, 0.4691], ["Ga", 0.1667, 0.8333, 0.4691], ["Ga", 0.0, 0.0, 0.4691], ["Ga", 0.1667, 0.3333, 0.4691], ["Ga", 0.3333, 0.6667, 0.4691], ["Ga", 0.3333, 0.1667, 0.4691], ["Ga", 0.5, 0.5, 0.4691], ["Ga", 0.6667, 0.8333, 0.4691], ["Ga", 0.5, 0.0, 0.4691], ["Ga", 0.6667, 0.3333, 0.4691], ["Ga", 0.8333, 0.6667, 0.4691], ["Ga", 0.8333, 0.1667, 0.4691], ["N", 0.1667, 0.6667, 0.456], ["N", 0.3333, 1.0, 0.456], ["N", 0.1667, 0.1667, 0.456], ["N", 0.3333, 0.5, 0.456], ["N", 0.5, 0.8333, 0.456], ["N", 0.5, 0.3333, 0.456], ["N", 0.6667, 0.6667, 0.456], ["N", 0.8333, 1.0, 0.456], ["N", 0.6667, 0.1667, 0.456], ["N", 0.8333, 0.5, 0.456], ["N", 0.0, 0.8333, 0.456], ["N", 1.0, 0.3333, 0.456], ["Ga", 0.1667, 0.6667, 0.4158], ["Ga", 0.3333, 1.0, 0.4158], ["Ga", 0.1667, 0.1667, 0.4158], ["Ga", 0.3333, 0.5, 0.4158], ["Ga", 0.5, 0.8333, 0.4158], ["Ga", 0.5, 0.3333, 0.4158], ["Ga", 0.6667, 0.6667, 0.4158], ["Ga", 0.8333, 1.0, 0.4158], ["Ga", 0.6667, 0.1667, 0.4158], ["Ga", 0.8333, 0.5, 0.4158], ["Ga", 0.0, 0.8333, 0.4158], ["Ga", 1.0, 0.3333, 0.4158], ["N", 0.0, 0.5, 0.4027], ["N", 0.1667, 0.8333, 0.4027], ["N", 0.0, 0.0, 0.4027], ["N", 0.1667, 0.3333, 0.4027], ["N", 0.3333, 0.6667, 0.4027], ["N", 0.3333, 0.1667, 0.4027], ["N", 0.5, 0.5, 0.4027], ["N", 0.6667, 0.8333, 0.4027], ["N", 0.5, 0.0, 0.4027], ["N", 0.6667, 0.3333, 0.4027], ["N", 0.8333, 0.6667, 0.4027], ["N", 0.8333, 0.1667, 0.4027], ["Ga", 0.0, 0.5, 0.3625], ["Ga", 0.1667, 0.8333, 0.3625], ["Ga", 0.0, 0.0, 0.3625], ["Ga", 0.1667, 0.3333, 0.3625], ["Ga", 0.3333, 0.6667, 0.3625], ["Ga", 0.3333, 0.1667, 0.3625], ["Ga", 0.5, 0.5, 0.3625], ["Ga", 0.6667, 0.8333, 0.3625], ["Ga", 0.5, 0.0, 0.3625], ["Ga", 0.6667, 0.3333, 0.3625], ["Ga", 0.8333, 0.6667, 0.3625], ["Ga", 0.8333, 0.1667, 0.3625], ["N", 0.1667, 0.6667, 0.3494], ["N", 0.3333, 1.0, 0.3494], ["N", 0.1667, 0.1667, 0.3494], ["N", 0.3333, 0.5, 0.3494], ["N", 0.5, 0.8333, 0.3494], ["N", 0.5, 0.3333, 0.3494], ["N", 0.6667, 0.6667, 0.3494], ["N", 0.8333, 1.0, 0.3494], ["N", 0.6667, 0.1667, 0.3494], ["N", 0.8333, 0.5, 0.3494], ["N", 0.0, 0.8333, 0.3494], ["N", 1.0, 0.3333, 0.3494], ["H", 0.3333, 1.0, 0.3285], ["H", 0.1667, 0.1667, 0.3285], ["H", 0.3333, 0.5, 0.3285], ["H", 0.5, 0.8333, 0.3285], ["H", 0.6667, 0.6667, 0.3285], ["H", 0.6667, 0.1667, 0.3285], ["H", 0.8333, 0.5, 0.3285], ["H", 0.0, 0.8333, 0.3285], ["H", 1.0, 0.3333, 0.3285], ["Ga", 0.0041, 0.5066, 0.9997], ["Ga", 0.1555, 0.83, 0.9992], ["Ga", 0.9758, 0.9763, 0.0031], ["Ga", 0.1605, 0.3241, 0.9976], ["Ga", 0.3394, 0.6591, 0.9986], ["Ga", 0.3278, 0.1569, 0.994], ["Ga", 0.4986, 0.4924, 0.9966], ["Ga", 0.6816, 0.8333, 0.0023], ["Ga", 0.4921, 0.9883, 0.0002], ["Ga", 0.6625, 0.3267, 0.0007], ["Ga", 0.8268, 0.6841, 0.0033], ["Ga", 0.8247, 0.1614, 0.0022], ["N", 0.1739, 0.6691, 0.0122], ["N", 0.3281, 0.9957, 0.0116], ["N", 0.1563, 0.152, 0.0095], ["N", 0.3292, 0.4875, 0.0116], ["N", 0.5055, 0.8284, 0.0124], ["N", 0.4918, 0.323, 0.0112], ["N", 0.6515, 0.6553, 0.0155], ["N", 0.8304, 0.0041, 0.0166], ["N", 0.6582, 0.1609, 0.014], ["N", 0.8292, 0.5044, 0.0104], ["N", 0.9989, 0.8283, 0.0175], ["N", 0.9961, 0.3325, 0.0117], ["Ga", 0.1686, 0.6679, 0.0526], ["Ga", 0.3324, 0.0004, 0.0522], ["Ga", 0.1666, 0.165, 0.0519], ["Ga", 0.3336, 0.4986, 0.0522], ["Ga", 0.5005, 0.8325, 0.053], ["Ga", 0.4978, 0.3319, 0.0521], ["Ga", 0.6637, 0.6644, 0.0546], ["Ga", 0.833, 0.0006, 0.0554], ["Ga", 0.6651, 0.1656, 0.0538], ["Ga", 0.833, 0.5007, 0.0527], ["Ga", 0.0011, 0.8329, 0.0558], ["Ga", 0.0005, 0.3336, 0.0528], ["N", 0.0, 0.5, 0.0664], ["N", 0.1667, 0.8333, 0.0664], ["N", 0.0, 0.0, 0.0664], ["N", 0.1667, 0.3333, 0.0664], ["N", 0.3333, 0.6667, 0.0664], ["N", 0.3333, 0.1667, 0.0664], ["N", 0.5, 0.5, 0.0664], ["N", 0.6667, 0.8333, 0.0664], ["N", 0.5, 0.0, 0.0664], ["N", 0.6667, 0.3333, 0.0664], ["N", 0.8333, 0.6667, 0.0664], ["N", 0.8333, 0.1667, 0.0664], ["Ga", 0.0, 0.5, 0.1066], ["Ga", 0.1667, 0.8333, 0.1066], ["Ga", 0.0, 0.0, 0.1066], ["Ga", 0.1667, 0.3333, 0.1066], ["Ga", 0.3333, 0.6667, 0.1066], ["Ga", 0.3333, 0.1667, 0.1066], ["Ga", 0.5, 0.5, 0.1066], ["Ga", 0.6667, 0.8333, 0.1066], ["Ga", 0.5, 0.0, 0.1066], ["Ga", 0.6667, 0.3333, 0.1066], ["Ga", 0.8333, 0.6667, 0.1066], ["Ga", 0.8333, 0.1667, 0.1066], ["N", 0.1667, 0.6667, 0.1197], ["N", 0.3333, 1.0, 0.1197], ["N", 0.1667, 0.1667, 0.1197], ["N", 0.3333, 0.5, 0.1197], ["N", 0.5, 0.8333, 0.1197], ["N", 0.5, 0.3333, 0.1197], ["N", 0.6667, 0.6667, 0.1197], ["N", 0.8333, 1.0, 0.1197], ["N", 0.6667, 0.1667, 0.1197], ["N", 0.8333, 0.5, 0.1197], ["N", 0.0, 0.8333, 0.1197], ["N", 1.0, 0.3333, 0.1197], ["Ga", 0.1667, 0.6667, 0.1599], ["Ga", 0.3333, 1.0, 0.1599], ["Ga", 0.1667, 0.1667, 0.1599], ["Ga", 0.3333, 0.5, 0.1599], ["Ga", 0.5, 0.8333, 0.1599], ["Ga", 0.5, 0.3333, 0.1599], ["Ga", 0.6667, 0.6667, 0.1599], ["Ga", 0.8333, 1.0, 0.1599], ["Ga", 0.6667, 0.1667, 0.1599], ["Ga", 0.8333, 0.5, 0.1599], ["Ga", 0.0, 0.8333, 0.1599], ["Ga", 1.0, 0.3333, 0.1599], ["N", 0.0, 0.5, 0.173], ["N", 0.1667, 0.8333, 0.173], ["N", 0.0, 0.0, 0.173], ["N", 0.1667, 0.3333, 0.173], ["N", 0.3333, 0.6667, 0.173], ["N", 0.3333, 0.1667, 0.173], ["N", 0.5, 0.5, 0.173], ["N", 0.6667, 0.8333, 0.173], ["N", 0.5, 0.0, 0.173], ["N", 0.6667, 0.3333, 0.173], ["N", 0.8333, 0.6667, 0.173], ["N", 0.8333, 0.1667, 0.173], ["Ga", 0.0, 0.5, 0.2132], ["Ga", 0.1667, 0.8333, 0.2132], ["Ga", 0.0, 0.0, 0.2132], ["Ga", 0.1667, 0.3333, 0.2132], ["Ga", 0.3333, 0.6667, 0.2132], ["Ga", 0.3333, 0.1667, 0.2132], ["Ga", 0.5, 0.5, 0.2132], ["Ga", 0.6667, 0.8333, 0.2132], ["Ga", 0.5, 0.0, 0.2132], ["Ga", 0.6667, 0.3333, 0.2132], ["Ga", 0.8333, 0.6667, 0.2132], ["Ga", 0.8333, 0.1667, 0.2132], ["N", 0.1667, 0.6667, 0.2263], ["N", 0.3333, 1.0, 0.2263], ["N", 0.1667, 0.1667, 0.2263], ["N", 0.3333, 0.5, 0.2263], ["N", 0.5, 0.8333, 0.2263], ["N", 0.5, 0.3333, 0.2263], ["N", 0.6667, 0.6667, 0.2263], ["N", 0.8333, 1.0, 0.2263], ["N", 0.6667, 0.1667, 0.2263], ["N", 0.8333, 0.5, 0.2263], ["N", 0.0, 0.8333, 0.2263], ["N", 1.0, 0.3333, 0.2263], ["H", 0.3333, 1.0, 0.2472], ["H", 0.1667, 0.1667, 0.2472], ["H", 0.3333, 0.5, 0.2472], ["H", 0.5, 0.8333, 0.2472], ["H", 0.6667, 0.6667, 0.2472], ["H", 0.6667, 0.1667, 0.2472], ["H", 0.8333, 0.5, 0.2472], ["H", 0.0, 0.8333, 0.2472], ["H", 1.0, 0.3333, 0.2472], ["La", 0.6925, 0.2952, 0.8813], ["O", 0.1419, 0.3074, 0.9593], ["O", 0.0812, 0.0303, 0.6163], ["La", 0.6029, 0.2498, 0.7371], ["Al", 0.8337, 0.5765, 0.846], ["La", 0.9677, 0.8576, 0.8158], ["N", 0.1564, 0.3372, 0.8041], ["N", 0.6647, 0.0282, 0.7072], ["Al", 0.9621, 0.5004, 0.7269], ["O", 0.1295, 0.5319, 0.7152], ["N", 0.0328, 0.7486, 0.901], ["O", 0.924, 0.4972, 0.8625], ["Al", 0.8065, 0.2011, 0.6946], ["Al", 0.3568, 0.1305, 0.9135], ["N", 0.1851, 0.9537, 0.847], ["N", 0.4624, 0.6926, 0.8986], ["O", 0.9901, 0.2696, 0.6861], ["La", 0.684, 0.0429, 0.8093], ["La", 0.5183, 0.926, 0.8816], ["N", 0.3341, 0.1758, 0.9526], ["O", 0.656, 0.4395, 0.8501], ["La", 0.2608, 0.7747, 0.9398], ["O", 0.567, 0.1042, 0.8455], ["N", 0.9143, 0.6034, 0.8137], ["Al", 0.3552, 0.8648, 0.6304], ["O", 0.6855, 0.4295, 0.7717], ["O", 0.675, 0.1262, 0.914], ["Al", 0.6355, 0.1199, 0.9492], ["Al", 0.7228, 0.723, 0.6282], ["Al", 0.3932, 0.6202, 0.648], ["O", 0.7272, 0.3475, 0.6114], ["O", 0.1847, 0.8443, 0.6189], ["O", 0.3462, 0.2704, 0.8347], ["La", 0.8668, 0.6143, 0.9447], ["N", 0.8306, 0.8324, 0.9737], ["O", 0.7867, 0.1309, 0.9647], ["Al", 0.2887, 0.6156, 0.8796], ["Al", 0.1621, 0.4084, 0.6965], ["Al", 0.2265, 0.2058, 0.6257], ["N", 0.5095, 0.011, 0.6169], ["O", 0.6494, 0.2884, 0.9609], ["N", 0.1054, 0.8296, 0.9618], ["Al", 0.042, 0.1198, 0.887], ["La", 0.5516, 0.3076, 0.8094], ["Al", 0.8895, 0.7855, 0.8902], ["N", 0.0054, 0.0167, 0.7353], ["N", 0.5283, 0.107, 0.781], ["N", 0.3455, 0.9659, 0.9037], ["O", 0.8703, 0.7424, 0.7714], ["La", 0.7474, 0.912, 0.7427], ["N", 0.2295, 0.5178, 0.6651], ["N", 0.5767, 0.6813, 0.6507], ["O", 0.8834, 0.7904, 0.647], ["La", 0.0748, 0.9995, 0.9438], ["La", 0.6787, 0.9816, 0.6427], ["O", 0.5726, 0.8238, 0.7809], ["O", 0.5585, 0.8189, 0.8376], ["Al", 0.3051, 0.4074, 0.8274], ["O", 0.1517, 0.5482, 0.9058], ["O", 0.6891, 0.4614, 0.6585], ["O", 0.3942, 0.8657, 0.6668], ["O", 0.1384, 0.9056, 0.6715], ["La", 0.2428, 0.1236, 0.6988], ["La", 0.2815, 0.3808, 0.9219], ["O", 0.8549, 0.1479, 0.6126], ["Al", 0.0647, 0.8931, 0.6393], ["La", 0.2541, 0.6835, 0.7575], ["La", 0.0409, 0.8302, 0.7409], ["Al", 0.2285, 0.1303, 0.8557], ["O", 0.9486, 0.6323, 0.7069], ["O", 0.4877, 0.9737, 0.9617], ["O", 0.3324, 0.1475, 0.7489], ["O", 0.8237, 0.3365, 0.7174], ["O", 0.2324, 0.3345, 0.7186], ["O", 0.0566, 0.1264, 0.8505], ["La", 0.3298, 0.8947, 0.8214], ["La", 0.1349, 0.6812, 0.6753], ["O", 0.9095, 0.0398, 0.7995], ["La", 0.9489, 0.3207, 0.9379], ["O", 0.9753, 0.5518, 0.6391], ["O", 0.3036, 0.668, 0.8032], ["O", 0.0102, 0.5264, 0.962], ["O", 0.7385, 0.6738, 0.9107], ["Al", 0.1963, 0.8606, 0.8788], ["N", 0.4718, 0.1478, 0.6945], ["N", 0.0038, 0.5632, 0.7617], ["O", 0.8644, 0.4525, 0.9135], ["O", 0.3703, 0.6609, 0.9611], ["O", 0.7607, 0.6081, 0.6085], ["O", 0.2904, 0.4819, 0.8593], ["O", 0.3612, 0.9049, 0.7295], ["O", 0.3735, 0.2175, 0.6096], ["Al", 0.0137, 0.5748, 0.893], ["O", 0.7555, 0.2076, 0.6602], ["O", 0.1759, 0.3234, 0.613], ["O", 0.9303, 0.9557, 0.9015], ["N", 0.227, 0.1605, 0.8943], ["O", 0.7356, 0.8571, 0.6079], ["O", 0.3484, 0.7016, 0.6182], ["Al", 0.8572, 0.5751, 0.7786], ["La", 0.1563, 0.2147, 0.7592], ["La", 0.7436, 0.6507, 0.6872], ["Al", 0.4788, 0.9836, 0.6992], ["Al", 0.0057, 0.1902, 0.8206], ["La", 0.0542, 0.4975, 0.8201], ["O", 0.0445, 0.2573, 0.904], ["Al", 0.8024, 0.5026, 0.6308], ["La", 0.5981, 0.7243, 0.9406], ["O", 0.4743, 0.5463, 0.8161], ["O", 0.518, 0.2979, 0.9113], ["La", 0.9921, 0.3425, 0.6396], ["O", 0.2875, 0.2274, 0.6586], ["O", 0.8843, 0.248, 0.827], ["O", 0.6788, 0.7213, 0.7214], ["Al", 0.4813, 0.7071, 0.8078], ["Al", 0.3599, 0.0094, 0.7611], ["N", 0.8283, 0.7365, 0.855], ["La", 0.5316, 0.2271, 0.6485], ["Al", 0.5182, 0.3272, 0.9479], ["N", 0.5415, 0.4979, 0.9577], ["N", 0.2121, 0.8677, 0.7788], ["La", 0.5803, 0.6218, 0.8637], ["N", 0.2573, 0.7448, 0.8626]]}, "structure_after_r2scan": {"lattice_angstrom": [[9.567, 5.524, 0.0], [-9.567, 5.524, 0.0], [0.0, 0.0, 48.735]], "sites_fractional": [["Ga", 0.002, 0.5081, 0.5743], ["Ga", 0.1693, 0.84, 0.5797], ["Ga", 0.0056, 0.0072, 0.5789], ["Ga", 0.1691, 0.3349, 0.5757], ["Ga", 0.3423, 0.6771, 0.5794], ["Ga", 0.3401, 0.1713, 0.574], ["Ga", 0.5054, 0.5023, 0.5696], ["Ga", 0.6742, 0.8417, 0.5739], ["Ga", 0.5058, 0.0078, 0.5791], ["Ga", 0.6731, 0.3326, 0.5744], ["Ga", 0.8275, 0.6658, 0.5738], ["Ga", 0.8327, 0.1639, 0.577], ["N", 0.1725, 0.6736, 0.5653], ["N", 0.3336, 1.0, 0.5633], ["N", 0.169, 0.1691, 0.5621], ["N", 0.3372, 0.507, 0.5642], ["N", 0.5032, 0.8378, 0.5634], ["N", 0.509, 0.3383, 0.5609], ["N", 0.6666, 0.6713, 0.5601], ["N", 0.8441, 0.0057, 0.5618], ["N", 0.6697, 0.1654, 0.5618], ["N", 0.8386, 0.5053, 0.5614], ["N", 0.0008, 0.8354, 0.5654], ["N", 0.0021, 0.34, 0.5641], ["Ga", 0.1682, 0.6687, 0.5234], ["Ga", 0.3339, 0.9991, 0.5233], ["Ga", 0.1658, 0.1658, 0.5226], ["Ga", 0.3324, 0.5016, 0.5226], ["Ga", 0.5003, 0.8346, 0.5234], ["Ga", 0.5011, 0.3326, 0.5212], ["Ga", 0.6674, 0.6686, 0.5208], ["Ga", 0.836, 0.0015, 0.5225], ["Ga", 0.6665, 0.1648, 0.5226], ["Ga", 0.8339, 0.5003, 0.5217], ["Ga", 0.0015, 0.8352, 0.5237], ["Ga", 0.9991, 0.3332, 0.523], ["N", 0.0, 0.5, 0.5093], ["N", 0.1667, 0.8333, 0.5093], ["N", 0.0, 0.0, 0.5093], ["N", 0.1667, 0.3333, 0.5093], ["N", 0.3333, 0.6667, 0.5093], ["N", 0.3333, 0.1667, 0.5093], ["N", 0.5, 0.5, 0.5093], ["N", 0.6667, 0.8333, 0.5093], ["N", 0.5, 0.0, 0.5093], ["N", 0.6667, 0.3333, 0.5093], ["N", 0.8333, 0.6667, 0.5093], ["N", 0.8333, 0.1667, 0.5093], ["Ga", 0.0, 0.5, 0.4691], ["Ga", 0.1667, 0.8333, 0.4691], ["Ga", 0.0, 0.0, 0.4691], ["Ga", 0.1667, 0.3333, 0.4691], ["Ga", 0.3333, 0.6667, 0.4691], ["Ga", 0.3333, 0.1667, 0.4691], ["Ga", 0.5, 0.5, 0.4691], ["Ga", 0.6667, 0.8333, 0.4691], ["Ga", 0.5, 0.0, 0.4691], ["Ga", 0.6667, 0.3333, 0.4691], ["Ga", 0.8333, 0.6667, 0.4691], ["Ga", 0.8333, 0.1667, 0.4691], ["N", 0.1667, 0.6667, 0.456], ["N", 0.3333, 1.0, 0.456], ["N", 0.1667, 0.1667, 0.456], ["N", 0.3333, 0.5, 0.456], ["N", 0.5, 0.8333, 0.456], ["N", 0.5, 0.3333, 0.456], ["N", 0.6667, 0.6667, 0.456], ["N", 0.8333, 1.0, 0.456], ["N", 0.6667, 0.1667, 0.456], ["N", 0.8333, 0.5, 0.456], ["N", 0.0, 0.8333, 0.456], ["N", 1.0, 0.3333, 0.456], ["Ga", 0.1667, 0.6667, 0.4158], ["Ga", 0.3333, 1.0, 0.4158], ["Ga", 0.1667, 0.1667, 0.4158], ["Ga", 0.3333, 0.5, 0.4158], ["Ga", 0.5, 0.8333, 0.4158], ["Ga", 0.5, 0.3333, 0.4158], ["Ga", 0.6667, 0.6667, 0.4158], ["Ga", 0.8333, 1.0, 0.4158], ["Ga", 0.6667, 0.1667, 0.4158], ["Ga", 0.8333, 0.5, 0.4158], ["Ga", 0.0, 0.8333, 0.4158], ["Ga", 1.0, 0.3333, 0.4158], ["N", 0.0, 0.5, 0.4027], ["N", 0.1667, 0.8333, 0.4027], ["N", 0.0, 0.0, 0.4027], ["N", 0.1667, 0.3333, 0.4027], ["N", 0.3333, 0.6667, 0.4027], ["N", 0.3333, 0.1667, 0.4027], ["N", 0.5, 0.5, 0.4027], ["N", 0.6667, 0.8333, 0.4027], ["N", 0.5, 0.0, 0.4027], ["N", 0.6667, 0.3333, 0.4027], ["N", 0.8333, 0.6667, 0.4027], ["N", 0.8333, 0.1667, 0.4027], ["Ga", 0.0, 0.5, 0.3625], ["Ga", 0.1667, 0.8333, 0.3625], ["Ga", 0.0, 0.0, 0.3625], ["Ga", 0.1667, 0.3333, 0.3625], ["Ga", 0.3333, 0.6667, 0.3625], ["Ga", 0.3333, 0.1667, 0.3625], ["Ga", 0.5, 0.5, 0.3625], ["Ga", 0.6667, 0.8333, 0.3625], ["Ga", 0.5, 0.0, 0.3625], ["Ga", 0.6667, 0.3333, 0.3625], ["Ga", 0.8333, 0.6667, 0.3625], ["Ga", 0.8333, 0.1667, 0.3625], ["N", 0.1667, 0.6667, 0.3494], ["N", 0.3333, 1.0, 0.3494], ["N", 0.1667, 0.1667, 0.3494], ["N", 0.3333, 0.5, 0.3494], ["N", 0.5, 0.8333, 0.3494], ["N", 0.5, 0.3333, 0.3494], ["N", 0.6667, 0.6667, 0.3494], ["N", 0.8333, 1.0, 0.3494], ["N", 0.6667, 0.1667, 0.3494], ["N", 0.8333, 0.5, 0.3494], ["N", 0.0, 0.8333, 0.3494], ["N", 1.0, 0.3333, 0.3494], ["H", 0.3333, 1.0, 0.3285], ["H", 0.1667, 0.1667, 0.3285], ["H", 0.3333, 0.5, 0.3285], ["H", 0.5, 0.8333, 0.3285], ["H", 0.6667, 0.6667, 0.3285], ["H", 0.6667, 0.1667, 0.3285], ["H", 0.8333, 0.5, 0.3285], ["H", 0.0, 0.8333, 0.3285], ["H", 1.0, 0.3333, 0.3285], ["Ga", 0.0022, 0.5077, 0.9996], ["Ga", 0.156, 0.8317, 0.9991], ["Ga", 0.9767, 0.9788, 0.002], ["Ga", 0.1597, 0.3277, 0.9972], ["Ga", 0.3393, 0.6607, 0.9992], ["Ga", 0.3264, 0.1588, 0.9936], ["Ga", 0.4995, 0.4951, 0.9967], ["Ga", 0.6824, 0.8352, 0.0022], ["Ga", 0.4937, 0.9914, 0.0], ["Ga", 0.6621, 0.3289, 0.0008], ["Ga", 0.8275, 0.6858, 0.0027], ["Ga", 0.8264, 0.1651, 0.0018], ["N", 0.1733, 0.6698, 0.0123], ["N", 0.3292, 0.998, 0.0116], ["N", 0.1563, 0.1553, 0.0094], ["N", 0.3295, 0.4894, 0.0118], ["N", 0.5063, 0.831, 0.0125], ["N", 0.4916, 0.3248, 0.0114], ["N", 0.6527, 0.6578, 0.0156], ["N", 0.8317, 0.0069, 0.0162], ["N", 0.6591, 0.1632, 0.014], ["N", 0.8285, 0.506, 0.011], ["N", 0.9994, 0.8311, 0.0172], ["N", 0.9964, 0.3352, 0.0122], ["Ga", 0.1684, 0.668, 0.0525], ["Ga", 0.3325, 0.0008, 0.0519], ["Ga", 0.1662, 0.1651, 0.0514], ["Ga", 0.3334, 0.4984, 0.0521], ["Ga", 0.5008, 0.8331, 0.0528], ["Ga", 0.4976, 0.332, 0.0519], ["Ga", 0.6639, 0.6646, 0.0544], ["Ga", 0.8334, 0.0011, 0.055], ["Ga", 0.6652, 0.1658, 0.0536], ["Ga", 0.8327, 0.5011, 0.0525], ["Ga", 0.001, 0.8332, 0.0553], ["Ga", 0.0005, 0.3339, 0.0526], ["N", 0.0, 0.5, 0.0664], ["N", 0.1667, 0.8333, 0.0664], ["N", 0.0, 0.0, 0.0664], ["N", 0.1667, 0.3333, 0.0664], ["N", 0.3333, 0.6667, 0.0664], ["N", 0.3333, 0.1667, 0.0664], ["N", 0.5, 0.5, 0.0664], ["N", 0.6667, 0.8333, 0.0664], ["N", 0.5, 0.0, 0.0664], ["N", 0.6667, 0.3333, 0.0664], ["N", 0.8333, 0.6667, 0.0664], ["N", 0.8333, 0.1667, 0.0664], ["Ga", 0.0, 0.5, 0.1066], ["Ga", 0.1667, 0.8333, 0.1066], ["Ga", 0.0, 0.0, 0.1066], ["Ga", 0.1667, 0.3333, 0.1066], ["Ga", 0.3333, 0.6667, 0.1066], ["Ga", 0.3333, 0.1667, 0.1066], ["Ga", 0.5, 0.5, 0.1066], ["Ga", 0.6667, 0.8333, 0.1066], ["Ga", 0.5, 0.0, 0.1066], ["Ga", 0.6667, 0.3333, 0.1066], ["Ga", 0.8333, 0.6667, 0.1066], ["Ga", 0.8333, 0.1667, 0.1066], ["N", 0.1667, 0.6667, 0.1197], ["N", 0.3333, 1.0, 0.1197], ["N", 0.1667, 0.1667, 0.1197], ["N", 0.3333, 0.5, 0.1197], ["N", 0.5, 0.8333, 0.1197], ["N", 0.5, 0.3333, 0.1197], ["N", 0.6667, 0.6667, 0.1197], ["N", 0.8333, 1.0, 0.1197], ["N", 0.6667, 0.1667, 0.1197], ["N", 0.8333, 0.5, 0.1197], ["N", 0.0, 0.8333, 0.1197], ["N", 1.0, 0.3333, 0.1197], ["Ga", 0.1667, 0.6667, 0.1599], ["Ga", 0.3333, 1.0, 0.1599], ["Ga", 0.1667, 0.1667, 0.1599], ["Ga", 0.3333, 0.5, 0.1599], ["Ga", 0.5, 0.8333, 0.1599], ["Ga", 0.5, 0.3333, 0.1599], ["Ga", 0.6667, 0.6667, 0.1599], ["Ga", 0.8333, 1.0, 0.1599], ["Ga", 0.6667, 0.1667, 0.1599], ["Ga", 0.8333, 0.5, 0.1599], ["Ga", 0.0, 0.8333, 0.1599], ["Ga", 1.0, 0.3333, 0.1599], ["N", 0.0, 0.5, 0.173], ["N", 0.1667, 0.8333, 0.173], ["N", 0.0, 0.0, 0.173], ["N", 0.1667, 0.3333, 0.173], ["N", 0.3333, 0.6667, 0.173], ["N", 0.3333, 0.1667, 0.173], ["N", 0.5, 0.5, 0.173], ["N", 0.6667, 0.8333, 0.173], ["N", 0.5, 0.0, 0.173], ["N", 0.6667, 0.3333, 0.173], ["N", 0.8333, 0.6667, 0.173], ["N", 0.8333, 0.1667, 0.173], ["Ga", 0.0, 0.5, 0.2132], ["Ga", 0.1667, 0.8333, 0.2132], ["Ga", 0.0, 0.0, 0.2132], ["Ga", 0.1667, 0.3333, 0.2132], ["Ga", 0.3333, 0.6667, 0.2132], ["Ga", 0.3333, 0.1667, 0.2132], ["Ga", 0.5, 0.5, 0.2132], ["Ga", 0.6667, 0.8333, 0.2132], ["Ga", 0.5, 0.0, 0.2132], ["Ga", 0.6667, 0.3333, 0.2132], ["Ga", 0.8333, 0.6667, 0.2132], ["Ga", 0.8333, 0.1667, 0.2132], ["N", 0.1667, 0.6667, 0.2263], ["N", 0.3333, 1.0, 0.2263], ["N", 0.1667, 0.1667, 0.2263], ["N", 0.3333, 0.5, 0.2263], ["N", 0.5, 0.8333, 0.2263], ["N", 0.5, 0.3333, 0.2263], ["N", 0.6667, 0.6667, 0.2263], ["N", 0.8333, 1.0, 0.2263], ["N", 0.6667, 0.1667, 0.2263], ["N", 0.8333, 0.5, 0.2263], ["N", 0.0, 0.8333, 0.2263], ["N", 1.0, 0.3333, 0.2263], ["H", 0.3333, 1.0, 0.2472], ["H", 0.1667, 0.1667, 0.2472], ["H", 0.3333, 0.5, 0.2472], ["H", 0.5, 0.8333, 0.2472], ["H", 0.6667, 0.6667, 0.2472], ["H", 0.6667, 0.1667, 0.2472], ["H", 0.8333, 0.5, 0.2472], ["H", 0.0, 0.8333, 0.2472], ["H", 1.0, 0.3333, 0.2472], ["La", 0.6948, 0.3128, 0.8795], ["O", 0.1411, 0.3202, 0.9593], ["O", 0.0703, 0.029, 0.6169], ["La", 0.5909, 0.2476, 0.7381], ["Al", 0.8107, 0.5813, 0.8442], ["La", 0.97, 0.8886, 0.8143], ["N", 0.1428, 0.3565, 0.8061], ["N", 0.651, 0.0306, 0.707], ["Al", 0.9462, 0.5081, 0.7255], ["O", 0.1148, 0.5417, 0.7143], ["N", 0.0247, 0.7638, 0.902], ["O", 0.9135, 0.5193, 0.861], ["Al", 0.7954, 0.2037, 0.695], ["Al", 0.3582, 0.1387, 0.9129], ["N", 0.1823, 0.9644, 0.8478], ["N", 0.4538, 0.7063, 0.8998], ["O", 0.9797, 0.2721, 0.6871], ["La", 0.6741, 0.0608, 0.8113], ["La", 0.5207, 0.9437, 0.8841], ["N", 0.3332, 0.1795, 0.9527], ["O", 0.634, 0.4553, 0.8535], ["La", 0.2613, 0.7701, 0.9393], ["O", 0.5669, 0.1091, 0.8492], ["N", 0.8296, 0.5329, 0.8106], ["Al", 0.347, 0.8645, 0.631], ["O", 0.6622, 0.4515, 0.7624], ["O", 0.6779, 0.1399, 0.9141], ["Al", 0.6382, 0.1286, 0.9493], ["Al", 0.7095, 0.7131, 0.63], ["Al", 0.3773, 0.6089, 0.6477], ["O", 0.7076, 0.3361, 0.6102], ["O", 0.1769, 0.8453, 0.6196], ["O", 0.3379, 0.2819, 0.8325], ["La", 0.8683, 0.6202, 0.942], ["N", 0.8306, 0.8325, 0.9737], ["O", 0.7906, 0.1414, 0.9645], ["Al", 0.2813, 0.6215, 0.8801], ["Al", 0.1498, 0.4158, 0.6973], ["Al", 0.2188, 0.2045, 0.6261], ["N", 0.5022, 0.0089, 0.6171], ["O", 0.6466, 0.292, 0.9615], ["N", 0.1083, 0.8287, 0.9619], ["Al", 0.044, 0.1284, 0.8866], ["La", 0.5587, 0.3558, 0.8068], ["Al", 0.8841, 0.7961, 0.888], ["N", 0.9973, 0.0388, 0.739], ["N", 0.5142, 0.1237, 0.7838], ["N", 0.3374, 0.9688, 0.9041], ["O", 0.8587, 0.7544, 0.775], ["La", 0.7441, 0.9322, 0.7444], ["N", 0.2132, 0.5179, 0.6649], ["N", 0.5575, 0.6568, 0.6522], ["O", 0.8706, 0.7809, 0.6481], ["La", 0.0785, 0.9917, 0.9408], ["La", 0.6675, 0.9812, 0.6445], ["O", 0.5746, 0.8419, 0.7818], ["O", 0.5385, 0.8281, 0.8379], ["Al", 0.2975, 0.4209, 0.8277], ["O", 0.1491, 0.5519, 0.9072], ["O", 0.6999, 0.458, 0.6573], ["O", 0.3815, 0.8706, 0.6673], ["O", 0.1293, 0.9117, 0.6724], ["La", 0.2392, 0.1357, 0.7003], ["La", 0.2802, 0.3886, 0.9216], ["O", 0.846, 0.1395, 0.6131], ["Al", 0.0503, 0.8932, 0.6407], ["La", 0.2311, 0.7084, 0.758], ["La", 0.9949, 0.8327, 0.7372], ["Al", 0.2303, 0.1441, 0.8549], ["O", 0.9256, 0.6258, 0.7026], ["O", 0.4923, 0.9793, 0.9616], ["O", 0.3267, 0.1686, 0.7496], ["O", 0.8147, 0.3371, 0.7183], ["O", 0.2292, 0.3489, 0.7185], ["O", 0.0562, 0.1367, 0.8501], ["La", 0.3241, 0.9079, 0.8225], ["La", 0.1164, 0.6794, 0.6735], ["O", 0.9019, 0.0589, 0.8011], ["La", 0.9471, 0.3304, 0.9355], ["O", 0.9738, 0.5419, 0.6283], ["O", 0.2955, 0.6855, 0.8021], ["O", 0.0016, 0.526, 0.9623], ["O", 0.7293, 0.6844, 0.9077], ["Al", 0.1868, 0.8705, 0.8794], ["N", 0.4666, 0.1597, 0.6939], ["N", 0.984, 0.584, 0.7593], ["O", 0.8733, 0.4683, 0.9112], ["O", 0.3718, 0.6651, 0.962], ["O", 0.7488, 0.6041, 0.6081], ["O", 0.2977, 0.4931, 0.8609], ["O", 0.3534, 0.9311, 0.731], ["O", 0.3636, 0.2144, 0.6097], ["Al", 0.028, 0.5994, 0.8892], ["O", 0.749, 0.2079, 0.66], ["O", 0.1712, 0.3231, 0.6129], ["O", 0.926, 0.965, 0.9], ["N", 0.2281, 0.1675, 0.8938], ["O", 0.7136, 0.8445, 0.6098], ["O", 0.3434, 0.7015, 0.6184], ["Al", 0.8308, 0.58, 0.7756], ["La", 0.1543, 0.2362, 0.7611], ["La", 0.6951, 0.6099, 0.6893], ["Al", 0.466, 0.9918, 0.6998], ["Al", 0.9978, 0.2064, 0.8227], ["La", 0.0315, 0.5052, 0.8192], ["O", 0.0493, 0.2664, 0.9033], ["Al", 0.7965, 0.4952, 0.6277], ["La", 0.597, 0.7272, 0.94], ["O", 0.4645, 0.559, 0.8148], ["O", 0.5186, 0.3031, 0.9119], ["La", 0.9868, 0.3352, 0.6403], ["O", 0.2762, 0.2324, 0.659], ["O", 0.8749, 0.2581, 0.8312], ["O", 0.7488, 0.7597, 0.7222], ["Al", 0.4716, 0.7212, 0.8071], ["Al", 0.3423, 0.0281, 0.7638], ["N", 0.8293, 0.7518, 0.8521], ["La", 0.5229, 0.2259, 0.6481], ["Al", 0.5165, 0.3312, 0.9481], ["N", 0.5445, 0.5033, 0.9581], ["N", 0.1957, 0.8843, 0.7815], ["La", 0.5744, 0.6406, 0.8635], ["N", 0.2063, 0.7215, 0.8646]]}, "definitions": "The barrier for holes is the channel's valence edge less the insulator's, and that for electrons is the insulator's conduction edge less the channel's. By our own rule, the glass's valence edge passes over one filled level for every 20 anions, which in oxides usually puts it 0.2 to 0.7 eV under the highest, and with nitrogen can put it further. Its conduction edge passes over up to as many empty levels that are spread over fewer than ten atoms.", "run_times": ["r²SCAN and HSE06 on the channel's crystal (4 atoms): 11 s on 16 vCPUs (Intel Xeon).", "melt, quench and vibrations of the glass with PET-MAD, 6 runs (106 atoms): 1,598 to 2,016 s each on 4 vCPUs (AMD EPYC).", "r²SCAN relaxation of the glass in the DFT code, 6 runs (106 atoms): 234 to 486 s each on 16 vCPUs (AMD EPYC).", "levels of the glass in the DFT code, once with HSE06 and twice with dielectric-dependent PBE0, 6 runs (106 atoms): 245 to 659 s each on 16 vCPUs (AMD EPYC, Intel Xeon).", "melt and quench of the insulator on the channel with PET-MAD, 10 runs (291 atoms): 1,149 to 1,602 s each on 16 vCPUs (AMD EPYC).", "r²SCAN relaxation of the stack in the DFT code, 10 runs (381 atoms): 429 to 1,952 s each on 16 vCPUs (AMD EPYC, Intel Xeon)."]}